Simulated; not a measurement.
{"formula": "MnTaO4", "space_group": "C2/m", "property": "relaxed structure and formation energy", "method": {"name": "r²SCAN+U (U = 1.7 eV on Mn)", "program": "dft", "known_error": "On oxides and halides with a U in our tests, it missed measured formation enthalpies by 0.03 eV per atom and volumes by 1% on average. Its competing phases and elements may have used any of our builds. Put on one zero, their energies agreed within 0.13 meV per atom in nine of ten, but about one magnetic run in fifty ended in another state."}, "notes": ["A learned potential took the relaxation's first steps, and DFT finished it. No distortion of lower symmetry was looked for, except any that an order of spins or orbitals brings, so the crystal may be unstable against one.", "The values with spin–orbit coupling rest on a further run, with no atom moved and the spins started along c. All the others leave it out.", "The hull is built from a list of measured and predicted phases of these elements, in the same method. Most of those were relaxed by a learned potential and then loosely by DFT, which in a few left the potential's cell as it was.", "The energies of the metals with a U, and of O₂, F₂ and Cl₂, each have a shift that is fitted to measured formation enthalpies.", "A label such as O1 counts that element's sites, in the structure's order.", "The formation energy is relative to Mn's fitted energy, bcc Ta and O₂'s fitted energy.", "In our tests on oxides, the gap in r²SCAN with a U missed measured ones by 0.5 eV on average, and was about as often too wide as too narrow.", "r²SCAN+U can choose the wrong magnetic order, or give one to a crystal that really has none."], "caution": "Some of these results are doubtful; see the notes after them.", "structure": {"cell": {"a": 13.091, "b": 3.828, "c": 6.505, "beta": 109.33}, "sites": [["Mn", "4i", 0.1972, 0, 0.3207], ["Ta", "4i", 0.1019, 0, 0.7234], ["O", "4i", 0.05, 0, 0.3623], ["O", "4i", 0.144, 0, 0.0217], ["O", "4i", 0.251, 0, 0.6372], ["O", "4i", 0.371, 0, 0.3021]], "relaxed_in": "r²SCAN+U (U = 1.7 eV on Mn)", "before_relaxation": {"source": "a calculated one from the Alexandria database", "space_group": "C2/m", "cell": {"a": 13.267, "b": 3.869, "c": 6.599, "beta": 109.32}, "sites": [["Mn", "4i", 0.1974, 0, 0.3182], ["Ta", "4i", 0.1015, 0, 0.7215], ["O", "4i", 0.0497, 0, 0.3629], ["O", "4i", 0.1427, 0, 0.018], ["O", "4i", 0.251, 0, 0.6372], ["O", "4i", 0.3708, 0, 0.3013]]}}, "values": {"formation_energy_eV_per_atom": -2.691, "energy_above_hull_meV_per_atom": 23, "band_gap_eV": 1.42, "gap_is_direct": false, "least_direct_gap_eV": 1.84, "density_g_per_cm3": 6.48, "volume_Å3_per_atom": 12.82, "magnetic_order": "antiferromagnetic", "kind_of_order_is_decided_in_this_method": true, "net_moment_μB_per_formula_unit": 0.0, "formation_energy_with_spin_orbit_eV_per_atom": -2.688, "band_gap_with_spin_orbit_eV": 1.42, "dimensions_of_bonding": 3, "is_polar": false, "nearest_neighbours_Å": {"Ta–O": 1.83, "Mn–O": 1.84}, "neighbours": {"Mn": "6 O (5 at 1.84 to 2.03 and 1 at 2.32 Å) [MnO₆ octahedron, uneven bonds, angles 73 to 106°]", "Ta": "6 O (4 at 1.83 to 1.96 and 2 at 2.20 to 2.22 Å) [TaO₆ octahedron, uneven bonds, angles 74 to 107°]", "O1": "2 Ta at 1.88 and 2.22 Å and 1 Mn at 2.03 Å", "O2": "1 Ta at 1.83 Å and 1 Mn at 1.84 Å (Ta–O–Mn 175°)", "O3": "3 Mn (1 at 1.94 and 2 at 2.02 Å) and 1 Ta at 2.20 Å", "O4": "2 Ta at 1.96 Å (154° apart) and 1 Mn at 2.32 Å"}, "shortest_distances_of_other_pairs_Å": {"Mn–Mn": 2.98, "Ta–Ta": 3.23, "Mn–Ta": 3.25}, "lowest_mixture_of_other_formulas": [{"formula": "MnTa2O6", "space_group": "Pbcn", "share_of_atoms": 0.75, "formation_energy_eV_per_atom": -3.002, "structure_is_from": "the Materials Project"}, {"formula": "MnO2", "space_group": "P4_2/mnm", "share_of_atoms": 0.25, "formation_energy_eV_per_atom": -1.836, "structure_is_from": "the Materials Project"}], "energy_above_that_mixture_meV_per_atom": 19}, "notes_on_the_results": {"notes": ["Through its 6 O, Mn shares edges with 2 Mn and 3 Ta, and corners with 2 Mn (Mn–O–Mn 143°) and 2 Ta. Through its 6 O, Ta shares edges with 3 Mn and 1 Ta, and corners with 2 Mn and 2 Ta (Ta–O–Ta 154°).", "The crystal lies 23 meV per atom above another structure of this formula, one from the Materials Project in space group P-1. That structure has a formation energy of −2.714 eV per atom and 11.1 Å³ per atom, and is listed with 12 atoms in its primitive cell. On its own mesh of k-points, that structure's gap is 1.6 eV in r²SCAN+U (a full calculation may find another magnetic order, and a gap that differs by about 1 eV).", "Occupations of the d shells' natural orbitals, out of 1 for each spin, with U = 1.7 eV on Mn: Mn, majority 0.99 × 4, 0.44 and minority 0.23, 0.14, 0.09, 0.08, 0.06.", "The electrons with a U may settle in several states, and this is the lowest that a search found in this cell.", "The band gap is indirect, from a point near k = (0.96, 0.42, −0.46) to the zone-boundary point k = (1, 0, −0.5). The least direct gap lies at a point near k = (0, 0.12, 0.5). Here k is in the reciprocal axes of the conventional cell."]}, "run_times": {"relaxation_and_ground_state": ["The learned potential PET-OMat, first guess at the structure, which DFT may not use (12 atoms): 9 s on 4 vCPUs (Intel Xeon).", "r²SCAN+U single point, 7 runs (12 atoms, spin-polarised): from 11 s (36 k-points, light settings) to 21 s (135 k-points, light settings) on 4 vCPUs (AMD EPYC), summing to 1.8 min.", "r²SCAN+U single point, 13 runs (spin-polarised): from 7 s to 18 s (both of those: 24 atoms, 64 k-points, light settings) on 16 vCPUs (AMD EPYC), summing to 2.6 min.", "r²SCAN+U search for the lowest filling of the orbitals, 2 runs (12 atoms, 16 k-points, spin-polarised, light settings): 11 to 19 s each on 4 vCPUs (AMD EPYC).", "r²SCAN+U relaxation, 2 runs (12 atoms, spin-polarised): 14 s (135 k-points, 5 steps) and 15 s (72 k-points, 6 steps) on 16 vCPUs (AMD EPYC).", "r²SCAN+U single point with band energies, 3 runs (12 atoms, 270 k-points, spin-polarised): from 17 s (bands at 15 k-points) to 23 s (bands at 113 k-points) on 16 vCPUs (AMD EPYC), summing to 58 s.", "r²SCAN+U single point with band energies (12 atoms, 45 k-points, bands at 13 k-points, spin-polarised): 19 s on 4 vCPUs (AMD EPYC).", "r²SCAN+U+SOC single point with band energies (12 atoms, 45 k-points, bands at 13 k-points): 15 s on 16 vCPUs (AMD EPYC).", "Together these used 80 vCPU-minutes."]}}